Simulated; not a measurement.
{"formula": "FeTi3Sb2(PO4)6", "space_group": "R3", "property": "relaxed structure and formation energy", "method": {"name": "r²SCAN+U (U = 2.5 eV on Fe and 1.4 eV on Ti)", "program": "dft", "known_error": "On oxides and halides with a U in our tests, it missed measured formation enthalpies by 0.03 eV per atom and volumes by 1% on average. Its competing phases and elements may have used any of our builds. Put on one zero, their energies agreed within 0.13 meV per atom in nine of ten, but about one magnetic run in fifty ended in another state."}, "notes": ["DFT took every step of the relaxation. No distortion of lower symmetry was looked for, except any that an order of spins or orbitals brings, so the crystal may be unstable against one.", "The values with spin–orbit coupling rest on a further run, with no atom moved and the spins started along c. All the others leave it out.", "The hull is built from a list of measured and predicted phases of these elements, in the same method. Most of those were relaxed by a learned potential and then loosely by DFT, which in a few left the potential's cell as it was.", "The energies of the metals with a U, and of O₂, F₂ and Cl₂, each have a shift that is fitted to measured formation enthalpies.", "A label such as Ti1 counts that element's sites, in the structure's order.", "The formation energy is relative to Fe's fitted energy, Ti's fitted energy, rhombohedral Sb, black P (measured enthalpies usually start from red P or else from white P, which lies higher) and O₂'s fitted energy.", "In our tests on oxides, the gap in r²SCAN with a U missed measured ones by 0.5 eV on average, and was about as often too wide as too narrow.", "r²SCAN+U can choose the wrong magnetic order, or give one to a crystal that really has none."], "caution": "Some of these results are doubtful; see the notes after them.", "structure": {"cell": {"a": 8.501, "c": 23.184}, "sites": [["Fe", "3a", 0, 0, 0.0158], ["Ti", "3a", 0, 0, 0.2004], ["Ti", "3a", 0, 0, 0.5046], ["Ti", "3a", 0, 0, 0.7006], ["Sb", "3a", 0, 0, 0.3749], ["Sb", "3a", 0, 0, 0.8855], ["P", "9b", 0.036, 0.3728, 0.7631], ["P", "9b", 0.0452, 0.6686, 0.265], ["O", "9b", 0.084, 0.2477, 0.0462], ["O", "9b", 0.0512, 0.2047, 0.749], ["O", "9b", -0.0067, 0.8128, 0.2577], ["O", "9b", 0.1286, 0.4537, 0.8199], ["O", "9b", 0.1665, 0.706, 0.3174], ["O", "9b", 0.1206, 0.6382, 0.2093], ["O", "9b", 0.1885, 0.7207, 0.6086], ["O", "9b", 0.1433, 0.5117, 0.1032]], "relaxed_in": "r²SCAN+U (U = 2.5 eV on Fe and 1.4 eV on Ti)", "before_relaxation": {"source": "a calculated one from the Materials Project", "space_group": "R3", "cell": {"a": 8.765, "c": 21.93}, "sites": [["Fe", "3a", 0, 0, 0], ["Ti", "3a", 0, 0, 0.1994], ["Ti", "3a", 0, 0, 0.4974], ["Ti", "3a", 0, 0, 0.7031], ["Sb", "3a", 0, 0, 0.3516], ["Sb", "3a", 0, 0, 0.8572], ["P", "9b", 0.0404, 0.3732, 0.7644], ["P", "9b", 0.0451, 0.6698, 0.265], ["O", "9b", 0.0091, 0.2099, 0.0388], ["O", "9b", 0.0171, 0.1841, 0.7676], ["O", "9b", 0.0239, 0.8371, 0.2665], ["O", "9b", 0.14, 0.4692, 0.8233], ["O", "9b", 0.1417, 0.6707, 0.3236], ["O", "9b", 0.1439, 0.6696, 0.2071], ["O", "9b", 0.1646, 0.6882, 0.5941], ["O", "9b", 0.1678, 0.4852, 0.099]]}}, "values": {"formation_energy_eV_per_atom": -2.483, "energy_above_hull_meV_per_atom": 66, "band_gap_eV": 0.91, "gap_is_direct": false, "least_direct_gap_eV": 0.93, "density_g_per_cm3": 3.48, "volume_Å3_per_atom": 13.43, "magnetic_order": "ferromagnetic", "kind_of_order_is_decided_in_this_method": false, "net_moment_μB_per_formula_unit": 6.0, "formation_energy_with_spin_orbit_eV_per_atom": -2.48, "band_gap_with_spin_orbit_eV": 0.91, "dimensions_of_bonding": 3, "is_polar": true, "nearest_neighbours_Å": {"P–O": 1.51, "Ti–O": 1.92, "Fe–O": 1.99, "Sb–O": 2.0}, "neighbours": {"Fe": "6 O (3 at 1.99 and 3 at 2.29 Å) [FeO₆ octahedron, uneven bonds, angles 70 to 108°]", "Ti1": "6 O (3 at 2.05 and 3 at 2.09 Å) [TiO₆ octahedron, angles 83 to 95°]", "Ti2": "6 O (3 at 1.92 and 3 at 2.17 Å) [TiO₆ octahedron, uneven bonds, angles 73 to 101°]", "Ti3": "6 O (3 at 1.93 and 3 at 1.98 Å) [TiO₆ octahedron]", "Sb1": "3 O at 2.06 Å [distorted SbO₃ trigonal pyramid]", "Sb2": "3 O at 2.00 Å [SbO₃ trigonal pyramid]", "P1 and P2": "4 O at 1.51 to 1.61 Å", "O1": "1 P at 1.51 Å and 1 Fe at 1.99 Å (P–O–Fe 127°)", "O2, O3, O4, O5 and O6": "1 P at 1.51 to 1.53 Å and 1 Ti at 1.92 to 2.09 Å (P–O–Ti 143 to 154°)", "O7": "1 P at 1.59 Å, 1 Sb at 2.00 Å (P–O–Sb 128°) and 1 Fe at 2.29 Å", "O8": "1 P at 1.61 Å, 1 Sb at 2.06 Å and 1 Ti at 2.17 Å"}, "shortest_distances_of_other_pairs_Å": {"Ti–Sb": 3.01, "Fe–Sb": 3.02}, "lowest_mixture_of_other_formulas": [{"formula": "FeTi4(PO4)6", "space_group": "R-3", "share_of_atoms": 0.729, "formation_energy_eV_per_atom": -2.76, "structure_is_from": "the Materials Project"}, {"formula": "SbPO4", "space_group": "P2_1/m", "share_of_atoms": 0.222, "formation_energy_eV_per_atom": -2.124, "structure_is_from": "the Materials Project"}, {"formula": "Fe3(PO4)2", "space_group": "P2_1/c", "share_of_atoms": 0.03, "formation_energy_eV_per_atom": -2.156, "structure_is_from": "the Materials Project"}, {"formula": "Sb", "share_of_atoms": 0.018}], "energy_above_that_mixture_meV_per_atom": 66}, "notes_on_the_results": {"notes": ["The lowest orders that were compared lie within 1 meV per magnetic atom of each other, so in this method the crystal would order only below about 10 K, if at all, unless other pairs of spins couple more strongly.", "The crystal's relaxation moved far from the starting structure.", "Through its 6 O, Fe shares a face with 1 Sb, and corners with 6 P. Through their 6 O, Ti1 and Ti3 each share corners with 6 P. Through its 6 O, Ti2 shares a face with 1 Sb, and corners with 6 P. Through its 3 O, Sb1 shares a face with 1 Ti, and corners with 3 P. Through its 3 O, Sb2 shares a face with 1 Fe, and corners with 3 P. Through its 4 O, each P shares corners with 1 Fe, 3 Ti and 1 Sb.", "Started from a learned potential's guess instead, DFT relaxes the crystal into another form, which isn't clearly lower.", "No other structure of this formula was found to lie lower.", "The magnetic order is undecided, since the lowest states are too close to rank with confidence.", "Occupations of the d shells' natural orbitals, out of 1 for each spin, with U = 2.5 eV on Fe and 1.4 eV on Ti: Fe, majority 1.00 × 2, 0.99 × 3 and minority 0.98, 0.09 × 2, 0.03 × 2; Ti1, majority 0.98, 0.19 × 2, 0.09 × 2 and minority 0.18 × 2, 0.08 × 2, 0.06; Ti2, majority 0.97, 0.20 × 2, 0.11 × 2 and minority 0.19 × 2, 0.10 × 2, 0.07; Ti3, majority 0.26 × 2, 0.18, 0.16 × 2 and minority 0.26 × 2, 0.16 × 3.", "The electrons with a U may settle in several states, and this is the lowest that a search found in this cell.", "The band gap is indirect, from Γ to a point near k = (0.01, 0.26, 0.13). At their nearest, the two edges' k-points lie 0.22 Å⁻¹ apart. Both edges of the gap belong to the majority spin. The least direct gap within one spin lies at a point near k = (0.05, 0.09, 0.02). Here k is in the reciprocal axes of the conventional cell."]}, "run_times": {"relaxation_and_ground_state": ["The learned potential PET-OMat, first guess at the structure, which DFT may not use (36 atoms): 16 s on 4 vCPUs (AMD EPYC).", "r²SCAN+U single point, 53 runs: from 14 s (36 atoms, 25 k-points, spin-polarised) to 4.8 min (72 atoms, 40 k-points, spin-polarised) on 16 vCPUs, summing to 58 min.", "r²SCAN+U single point, 2 runs (36 atoms, 16 k-points, spin-polarised, light settings): 26 to 30 s each on 4 vCPUs (AMD EPYC).", "r²SCAN+U search for the lowest filling of the orbitals, 3 runs (36 atoms, 9 k-points, spin-polarised, light settings): 36 s to 15 min each on 4 vCPUs (AMD EPYC), summing to 23 min.", "r²SCAN+U search for the lowest filling of the orbitals, 2 runs (spin-polarised, light settings): 2.9 min (36 atoms, 8 k-points) and 3.9 min (72 atoms, 4 k-points) on 16 vCPUs (AMD EPYC).", "r²SCAN+U relaxation, 4 runs (36 atoms, spin-polarised): from 57 s (50 k-points, 9 steps) to 5.8 min (50 k-points, 16 steps) on 16 vCPUs (AMD EPYC), summing to 13 min.", "r²SCAN+U single point with band energies, 3 runs (36 atoms, spin-polarised): from 27 s (3×3×3 k-mesh, bands at 17 k-points) to 1.7 min (108 k-points, bands at 71 k-points) on 16 vCPUs (AMD EPYC), summing to 3.2 min.", "r²SCAN+U+SOC single point with band energies (36 atoms, 3×3×3 k-mesh, bands at 17 k-points): 90 s on 16 vCPUs (AMD EPYC).", "Together these used 24 vCPU-hours."]}}